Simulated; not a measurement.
{"formula": "Ag3WO3F3", "space_group": "R3", "property": "electric field gradients and quadrupole couplings", "method": {"name": "r²SCAN", "program": "dft", "known_error": "In our tests on 74 crystals, 83 quadrupole couplings of various elements lay typically 10% from the measured ones, and within 25% four times in five, though small ones can be far off."}, "notes": ["The gradients are for atoms at rest. Vzz is the tensor's principal value of largest size. A coupling is the size of eQVzz/h, for the isotope's tabulated quadrupole moment Q (Stone, IAEA, INDC(NDS)-0833, 2021). A site's number counts its element's sites in the structure's order.", "Spin–orbit coupling is left out, which can move the gradients at and beside W. In our tests it moved some heavy elements' by next to nothing, and Bi's in Bi₂Se₃ by over half.", "We haven't compared a gradient at W with measurement, so the known error doesn't cover it.", "The remaining notes are on the crystal's structure and ground state.", "r²SCAN puts Cu's and Ag's filled d levels too high, so such a compound's gap is typically 0.8 to 1.5 eV too narrow, and can close."], "caution": "Some of these results are doubtful; see the notes after them.", "values": {"sites": {"Ag1": {"Vzz_1e21_V_per_m2": 6.38, "asymmetry": 0.0}, "Ag2": {"Vzz_1e21_V_per_m2": 6.08, "asymmetry": 0.0}, "Ag3": {"Vzz_1e21_V_per_m2": 9.22, "asymmetry": 0.0}, "W": {"Vzz_1e21_V_per_m2": 21.1, "asymmetry": 0.0}, "O": {"Vzz_1e21_V_per_m2": 0.51, "asymmetry": 0.99, "isotope": "17O", "quadrupole_coupling_size_MHz": 0.317, "highest_NQR_line_MHz": 0.084}, "F": {"Vzz_1e21_V_per_m2": 7.3, "asymmetry": 0.44}}}, "structure": {"cell": {"a": 5.949, "c": 13.728}, "sites": [["Ag", "3a", 0, 0, 0], ["Ag", "3a", 0, 0, 0.2253], ["Ag", "3a", 0, 0, 0.4865], ["W", "3a", 0, 0, 0.7554], ["O", "9b", 0.0261, 0.2817, 0.8123], ["F", "9b", 0.0957, 0.6925, 0.3183]], "relaxed_in": "r²SCAN", "starting_structure": "a calculated one, made by putting other elements into a structure from the Materials Project or the Crystallography Open Database and relaxing it with the learned potential PET-OMat"}, "ground_state": {"method": "r²SCAN", "program": "dft", "energy_above_hull_meV_per_atom": 0, "magnetic_order": "none"}, "notes_on_the_results": {"notes": ["By Löwdin's projections, O's p orbital along the axis of Vzz holds 1.63 electrons, and the two across it 1.63 each on average. These counts move charge from anions to cations, so they compare only between sites with like neighbours, and to about 0.03 electron. In our tests an imbalance of under 0.2 electron followed the gradient poorly.", "Where the asymmetry is near 1, Vzz's sign and axis say little.", "The remaining notes are on the crystal's structure and ground state.", "The crystal's relaxation moved far from the starting structure."]}, "run_times": {"this_property": ["r²SCAN single point with electric field gradients (10 atoms, 7×7×7 k-mesh): 13 s on 4 vCPUs (AMD EPYC).", "r²SCAN single point (10 atoms, 7×7×7 k-mesh): 16 s on 4 vCPUs (AMD EPYC).", "Together these used 1.9 vCPU-minutes."]}}